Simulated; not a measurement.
{"title": "AsH₂C(CH₃)₃(g) → AsH₂* + C(CH₃)₃*, at two bonded surface atoms (bare Ga and bare P) on GaP(110)", "sort": "dissociative adsorption", "process": "epitaxy on GaP from the vapour, or its doping, pretreatment or contamination", "equation": "AsH₂C(CH₃)₃(g) → AsH₂* + C(CH₃)₃*", "surface": "GaP(110): unreconstructed, and the face of cleavage rather than the usual one of growth. It is clean. The site is two bonded surface atoms (Ga and P), which are bare. In the equation, * marks a group on the surface.", "molecules": ["tert-butylarsine"], "series": [{"series": "dissociative adsorption, as the reaction changes (crystal: GaP; face: (110); cover of the other sites: none; at two bonded surface atoms (bare Ga and bare P))", "what_changes": "the reaction", "here": "AsH₂C(CH₃)₃(g) → AsH₂* + C(CH₃)₃*"}, {"series": "dissociative adsorption, as the crystal changes (reaction: AsH₂C(CH₃)₃(g) → AsH₂* + C(CH₃)₃*; face: (110); cover of the other sites: none; site: two bonded surface atoms)", "what_changes": "the crystal", "here": "GaP, at two bonded surface atoms (bare Ga and bare P)"}], "method": {"slab": "The slab has 5 atomic layers, and was built at the bulk's r²SCAN+rVV10 lattice constants. Its lowest layer is held, as is the underside's ending of H. The top's reconstruction and cover were chosen, and weren't tested against others. For this record DFT relaxed all but the 24 held atoms of the slab's 72 (Ga₃₀P₃₀H₁₂), in a periodic cell of 11.53 by 10.87 Å at 90° (1.25 nm²) that is 27.5 Å high. Any DFT that went into making the slab beforehand, as for its lattice constants, was done in our DFT code, another plane-wave PAW code.", "dft": "Plane-wave PAW DFT in VASP 6.6.1, with a cutoff of 500 eV, a 2×2 mesh of k-points shifted from Γ by 0.5 and 0.5 of a step, Gaussian smearing of 0.02 eV and a dipole correction. Each gas is one molecule in a box, at the same cutoff. The PAW datasets are VASP's As_d, C_GW_new, Ga_d, H_GW and P_h, whose projectors are applied in real space on slabs. Structures were converged on r²SCAN+rVV10's own forces, to 0.03 eV/Å unless a doubt says otherwise, by our optimiser, in which a learned potential only chooses the next point. Each energy is then a single point from a fresh start, with its total moment held at a whole number. Where a closed shell on a slab had orbitals that polarise easily, or a narrow gap, a start with opposed moments was tried too, and a triplet if that won, if the gap was narrow or, in r²SCAN+rVV10, if one atom had filled and empty levels close together. A molecule with a small gap was tried at other total moments. Other methods began from r²SCAN+rVV10's moments, and on a slab kept an open shell's total. The lowest state is given, and that search can miss a lower one. The values in HSE06-D3(BJ), rev-vdW-DF2 and RPBE are such single points on r²SCAN+rVV10's structures, and not those methods' own minima or saddles. RPBE has no dispersion term, so can put a state that dispersion binds, as it does a large adsorbed molecule, far too high. Short launches in RPBE start each run, seed its spins, and print the charges of r²SCAN+rVV10's orbitals, which they then hold still. Their energies and forces, of which VASP can warn, aren't used.", "search": "Paths were searched with the potential PET-MAD (PET-MAD-S 1.6, learned from r²SCAN without spin), with D3(BJ) added. From 2 choices of reacting atoms it relaxed 99 poses with the bonds half made, tried to climb from 16 of them to saddles, and drove the bonds from 26 other starts, and found 2 paths, repeats included. The choices were of these sorts: AsH₂ goes to the Ga atom and C(CH₃)₃ to the P atom; AsH₂ goes to the P atom and C(CH₃)₃ to the Ga atom. One of the lowest paths was then tried in DFT. A path, or another reaction altogether, may exist."}, "known_errors": ["This sort of step missed our check against measurements. Against 3 measured activation energies of hydrides' and HCl's sticking on Si(001) and Ge(001), with zero-point terms added and the lowest of our mechanisms for each, r²SCAN+rVV10 was off by 0.33 eV on average (98% of their mean size), and too low in each. On the same structures the error was 0.26 eV (77%) in HSE06-D3(BJ), 0.21 eV (62%) in rev-vdW-DF2, 0.19 eV (57%) in RPBE. An apparent activation energy of sticking is only a rough measure of the saddle's energy from the gas. These checks, and any counts of repeated searches, are from calculations in our DFT code, another code. On our DFT code's structures for 81 cases, VASP's barriers and energies differed from that code's by a mean 0.016 eV in r²SCAN+rVV10 (1.4% of their mean size), by 0.009 eV or less in HSE06-D3(BJ) and RPBE (under 1%), and by 0.031 eV in rev-vdW-DF2 (3%). In the 38 quickest of 64 cases that were repeated whole, r²SCAN+rVV10's values differed by a median 0.013 eV (1%). But three of those searches ended with another path or site, and had values up to fourfold, or 1.5 eV, apart.", "In 94 random steps of this kind, a second search with two to four times the tries found a path more than 0.1 eV lower, or one with no barrier, in 6, where barriers averaged 1.0 eV. Six slower ones hadn't ended, and neither search can find a mechanism that wasn't among its routes.", "In our DFT code, a finer k-mesh moved barriers and reaction energies by under 0.01 eV on average (under 1%), and by 0.17 eV at most.", "Energies are electronic ones, extrapolated to no smearing, with no zero-point, thermal or entropy terms and no spin–orbit coupling. They hold for this slab and coverage, and the slab's size wasn't varied for this case."], "reacting_bonds": {"where_the_product's_search_began": "AsH₂ goes to the Ga atom and C(CH₃)₃ to the P atom", "bonds_to_form": ["As73–Ga5", "C74–P2"], "bonds_to_break": ["As73–C74"]}, "outcome": "No path for this step was found, so the barrier is unknown. One search ended thus: “It reacted in another way first.” The product is the lowest that a separate search with the potential found, relaxed by DFT.", "values": [{"quantity": "barrier", "definition": "No path was found.", "eV": null}, {"quantity": "adsorption energy", "definition": "The energy of the adsorbed complex less that of the reactants apart. It's negative where the gas binds, before it reacts. Only places near the reacting sites were searched.", "eV": {"r²SCAN+rVV10": -1.09, "HSE06-D3(BJ)": -1.31, "rev-vdW-DF2": -0.93, "RPBE": -0.15}, "agreement": "The slab's 3 methods with dispersion agree on the sign, and span 0.38 eV, or 35% of r²SCAN+rVV10's value. RPBE, without dispersion, has the same sign as r²SCAN+rVV10."}, {"quantity": "reaction energy", "definition": "The energy of the surface after the step less that of the reactants apart. It's negative where the step releases energy.", "eV": {"r²SCAN+rVV10": -1.32, "HSE06-D3(BJ)": -1.59, "rev-vdW-DF2": -1.18, "RPBE": 0.12}, "agreement": "The slab's 3 methods with dispersion agree on the sign, and span 0.41 eV, or 31% of r²SCAN+rVV10's value. RPBE, without dispersion, has the opposite sign to r²SCAN+rVV10."}], "notes": ["HSE06-D3(BJ)'s exact exchange is on VASP's coarser grid (PRECFOCK = Fast). "], "states": {"about": "All of these are r²SCAN+rVV10's, unless a key names another method. An atom's number is its place in the cell, and a bonded neighbour is any atom within about 1.3 times the sum of the covalent radii, which at a saddle can be a mere contact. Energies count from the surface before the step, with any arriving gas far away. Stiff vibrations are the harmonic ones above 1300 cm⁻¹, of the atoms around the reacting bonds alone. A slab's gap and edges are those of the whole thin slab at its k-points, surface states and underside included, so they aren't the material's own. Those points omit Γ, so they can overstate even the slab's gap, and serve only to compare states. Where a molecule has no bound empty level, its LUMO is a state of its box. The dipole is the whole cell's, and is positive where its positive end is on top. Bader's charges are from VASP's smooth valence density, in basins that critic2 found, and in tests lay up to 0.23 e from those of our DFT code (about 6% of Si's, and 10% of H's). ", "in_order": [{"state": "the surface before the step", "is": "a minimum", "bonded_neighbours_Å": {"P2": "Ga5 2.31, Ga4 2.31, Ga14 2.37", "Ga5": "P2 2.31, P3 2.31, P17 2.32"}, "bader_charges_e": {"P2": -0.76, "Ga5": 0.8}, "gap_eV": {"r²SCAN+rVV10": 1.87, "HSE06-D3(BJ)": 2.34}, "band_edges_from_the_vacuum_eV": {"r²SCAN+rVV10": {"highest_filled": -5.79, "lowest_empty": -3.92}, "HSE06-D3(BJ)": {"highest_filled": -6.03, "lowest_empty": -3.69}}, "dipole_e_Å": -0.24}, {"state": "the arriving gas", "is": "a molecule of AsC₄H₁₁", "lengths_Å": {"As73–C74": 2.01}, "stiff_vibrations_per_cm": [2152, 2167], "bonded_neighbours_Å": {"As73": "H87 1.52, H88 1.52, C74 2.01", "C74": "C79 1.52, C75 1.53, C83 1.53, As73 2.01"}, "bader_charges_e": {"As73": 0.71, "C74": -0.18}, "homo_lumo_gap_eV": {"r²SCAN+rVV10": 5.73, "HSE06-D3(BJ)": 5.98}}, {"state": "the adsorbed complex", "is": "a minimum off the path, the lowest that was found with the gas whole, which may lie at another site", "energy_eV": -1.09, "lengths_Å": {"As73–C74": 1.99, "As73–Ga5": 2.59, "As73–P2": 3.7}, "stiff_vibrations_per_cm": [2219, 2252], "bonded_neighbours_Å": {"P2": "Ga4 2.30, Ga5 2.35, Ga14 2.35", "Ga5": "P17 2.35, P2 2.35, P3 2.35, As73 2.59", "As73": "H88 1.50, H87 1.51, C74 1.99, Ga5 2.59", "C74": "C79 1.52, C83 1.52, C75 1.53, As73 1.99"}, "bader_charges_e": {"P2": -0.8, "Ga5": 0.82, "As73": 0.7, "C74": -0.18, "sum over the atoms from the gas": 0.2}, "gap_eV": {"r²SCAN+rVV10": 1.89, "HSE06-D3(BJ)": 2.36}, "dipole_e_Å": 0.45}, {"state": "the surface after the step", "is": "a minimum", "energy_eV": -1.32, "lengths_Å": {"As73–Ga5": 2.46, "C74–P2": 1.91, "As73–C74": 4.38}, "stiff_vibrations_per_cm": [2130, 2161], "bonded_neighbours_Å": {"P2": "C74 1.91, Ga4 2.34, Ga14 2.41, Ga5 2.45", "Ga5": "P3 2.36, P17 2.38, P2 2.45, As73 2.46", "As73": "H87 1.52, H88 1.53, Ga5 2.46", "C74": "C83 1.52, C75 1.53, C79 1.53, P2 1.91"}, "bader_charges_e": {"P2": -0.28, "Ga5": 0.78, "As73": 0.27, "C74": -0.27, "sum over the atoms from the gas": -0.45}, "gap_eV": {"r²SCAN+rVV10": 1.84, "HSE06-D3(BJ)": 2.32}, "band_edges_from_the_vacuum_eV": {"r²SCAN+rVV10": {"highest_filled": -5.38, "lowest_empty": -3.53}, "HSE06-D3(BJ)": {"highest_filled": -5.65, "lowest_empty": -3.33}}, "dipole_e_Å": 0.0}]}, "structures": {"about": "Positions in Å of the reacting groups and the atoms that hold them, with the vacuum along +z. The slab is periodic in its plane, so two bonded atoms may be printed a cell apart. The minima and saddles are r²SCAN+rVV10's.", "the surface before the step": "P2 3.83 1.14 15.17; P3 7.68 1.13 15.17; Ga4 1.91 2.27 14.57; Ga5 5.75 2.27 14.57; Ga14 3.84 -0.06 13.12; P17 5.76 4.02 13.04", "the surface after the step": "P2 3.87 1.36 15.04; P3 7.71 1.12 15.16; Ga4 1.81 2.35 14.56; Ga5 5.93 2.68 15.10; Ga14 3.86 -0.08 13.11; P17 5.78 3.96 13.10; As73 6.05 4.09 17.11; C74 3.67 0.44 16.71; C75 5.03 -0.04 17.18; H76 5.73 0.78 17.37; H77 4.91 -0.59 18.12; H78 5.51 -0.71 16.46; C79 3.07 1.44 17.70; H80 3.08 1.00 18.71; H81 3.65 2.37 17.75; H82 2.04 1.68 17.46; C83 2.75 -0.77 16.59; H84 2.61 -1.21 17.58; H85 1.76 -0.52 16.19; H86 3.22 -1.53 15.96; H87 7.56 3.95 17.11; H88 5.93 2.85 18.01"}, "run_times": ["relaxations with the learned potential PET-MAD and D3(BJ) (72 atoms): 32 s on 8 vCPUs (AMD EPYC).", "search for the step's paths with the learned potential PET-MAD and D3(BJ) (88 atoms): 5,362 s on 16 vCPUs (AMD EPYC).", "r²SCAN+rVV10 relaxation in VASP, with the learned potential PET-MAD choosing the steps, 5 runs (72 to 88 atoms): 730 to 1,925 s each on 32 vCPUs (AMD EPYC).", "r²SCAN+rVV10 single point in VASP, after a rough start in RPBE, 5 runs (72 to 88 atoms): 532 to 1,235 s each on 32 vCPUs (AMD EPYC).", "r²SCAN+rVV10 relaxation of a molecule in VASP, with the learned potential PET-MAD choosing the steps (16 atoms): 1,611 s on 8 vCPUs (AMD EPYC).", "r²SCAN+rVV10 single point of a molecule in VASP, after a rough start in RPBE (16 atoms): 206 s on 8 vCPUs (AMD EPYC).", "r²SCAN+rVV10 search for saddles and their ends in VASP, with the learned potential PET-MAD choosing the steps (88 atoms): 48,467 s on 32 vCPUs (AMD EPYC).", "search for the lowest product with the learned potential PET-MAD and D3(BJ) (88 atoms): 320 s on 16 vCPUs (AMD EPYC).", "rev-vdW-DF2 single point of a molecule in VASP, after a rough start in RPBE (16 atoms): 117 s on 8 vCPUs (Intel Xeon).", "RPBE single point of a molecule in VASP, after a rough start in RPBE (16 atoms): 42 s on 8 vCPUs (Intel Xeon).", "HSE06-D3(BJ) single point of a molecule in VASP, after a rough start in RPBE (16 atoms): 48 s on 8 vCPUs (Intel Xeon).", "rev-vdW-DF2 single point in VASP, after a rough start in RPBE, 3 runs (72 to 88 atoms): 265 to 371 s each on 32 vCPUs (AMD EPYC, Intel Xeon).", "RPBE single point in VASP, after a rough start in RPBE, 3 runs (72 to 88 atoms): 210 to 279 s each on 32 vCPUs (AMD EPYC).", "HSE06-D3(BJ) single point in VASP, after a rough start in RPBE, 3 runs (72 to 88 atoms): 1,958 to 2,785 s each on 32 vCPUs (AMD EPYC).", "r²SCAN+rVV10 force constants by finite differences in VASP, 3 runs (72 to 88 atoms): 5,580 to 17,634 s each on 32 vCPUs (AMD EPYC).", "r²SCAN+rVV10 force constants by finite differences in VASP (16 atoms): 1,179 s on 8 vCPUs (AMD EPYC)."]}